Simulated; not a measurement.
{"formula": "Ag2InGaS4", "space_group": "I-4", "property": "Seebeck coefficient against doping and temperature", "of": {"carriers": "holes"}, "method": {"name": "Boltzmann equation at a constant relaxation time, on r²SCAN's bands with spin–orbit coupling", "program": "The DFT code and BoltzTraP2 26.3.1"}, "notes": ["BoltzTraP2 interpolated the bands from 223 k-points that symmetry leaves distinct, and misses further points near the edges by about 1 meV.", "Each mass is that of one parabolic band with as many holes and the same conductivity or Seebeck coefficient.", "The values without an axis are for grains of all orientations side by side.", "While one sign of carrier conducts, the coefficient depends on how the relaxation time changes with energy, and not on its length. The second set of values has scattering in proportion to the density of states, which in doped crystals missed measurements by more, nearly always falling short, and sometimes had the wrong sign.", "Doping only moves the Fermi level in the static crystal's bands, which is crude at 10²¹ per cm³. Phonon drag and polarons are left out, and whether the crystal can be so doped or so heated isn't calculated.", "The remaining notes are on the crystal's structure and ground state.", "r²SCAN puts Cu's and Ag's filled d levels too high, so such a compound's gap is typically 0.6 to 1.1 eV too narrow, and can close."], "caution": "Some of these results are doubtful; see the notes after them.", "structure": {"cell": {"a": 5.823, "c": 10.873}, "sites": [["Ag", "2a", 0, 0, 0], ["Ag", "2c", 0, 0.5, 0.25], ["In", "2b", 0, 0, 0.5], ["Ga", "2d", 0, 0.5, 0.75], ["S", "8g", 0.2244, 0.2653, 0.6316]], "relaxed_in": "r²SCAN", "starting_structure": "a calculated one from the Materials Project"}, "values": {"net_doping_per_cm3": [1e+18, 1e+19, 1e+20, 1e+21], "seebeck_coefficient_microvolt_per_K": {"300 K": [559, 366, 200, 84], "600 K": [702, 504, 312, 146], "900 K": [739, 567, 370, 186]}, "seebeck_coefficient_with_scattering_by_density_of_states_microvolt_per_K": {"300 K": [438, 245, 90, 22], "600 K": [580, 383, 197, 64], "900 K": [-20, 454, 272, 110]}, "seebeck_coefficient_by_axis_microvolt_per_K": {"a": {"300 K": [591, 396, 218, 86], "600 K": [714, 516, 322, 150], "900 K": [746, 574, 377, 190]}, "c": {"300 K": [521, 328, 172, 80], "600 K": [678, 481, 292, 138], "900 K": [722, 552, 357, 177]}}, "conductivity_over_relaxation_time_1e18_per_ohm_m_s": {"300 K": [0.027, 0.26, 2.4, 18], "600 K": [0.019, 0.19, 1.9, 16], "900 K": [0.015, 0.15, 1.5, 13]}, "conductivity_over_relaxation_time_by_axis_1e18_per_ohm_m_s": {"a": {"300 K": [0.022, 0.22, 2.2, 19], "600 K": [0.019, 0.19, 1.8, 16], "900 K": [0.016, 0.15, 1.5, 14]}, "c": {"300 K": [0.037, 0.35, 2.8, 17], "600 K": [0.021, 0.2, 1.9, 15], "900 K": [0.015, 0.15, 1.4, 12]}}, "undoped_seebeck_coefficient_microvolt_per_K": {"600 K": -752, "900 K": -512}, "undoped_seebeck_coefficient_with_scattering_by_density_of_states_microvolt_per_K": {"600 K": -955, "900 K": -619}, "undoped_seebeck_coefficient_by_axis_microvolt_per_K": {"a": {"600 K": -756, "900 K": -506}, "c": {"600 K": -747, "900 K": -523}}, "undoped_conductivity_over_relaxation_time_1e18_per_ohm_m_s": {"600 K": 7.2e-05, "900 K": 0.0063}, "undoped_conductivity_over_relaxation_time_by_axis_1e18_per_ohm_m_s": {"a": {"600 K": 7e-05, "900 K": 0.0061}, "c": {"600 K": 7.6e-05, "900 K": 0.0065}}, "undoped_carriers_of_each_sign_per_cm3": {"600 K": 430000000000000.0, "900 K": 4.2e+16}, "fermi_level_below_the_valence_band_top_eV": {"300 K": [-0.09, -0.03, 0.04, 0.15], "600 K": [-0.27, -0.15, -0.03, 0.12], "900 K": [-0.48, -0.3, -0.12, 0.08]}, "conductivity_mass_in_electron_masses": {"300 K": [1.1, 1.1, 1.2, 1.5], "600 K": [1.5, 1.5, 1.5, 1.8], "900 K": [1.9, 1.9, 1.9, 2.1]}, "seebeck_mass_in_electron_masses": {"300 K": [1.7, 1.7, 2.1, 2.9], "600 K": [2.5, 2.5, 2.6, 2.9], "900 K": [2.7, 2.7, 2.8, 2.8]}, "highest_power_factor_over_relaxation_time_1e10_W_per_m_K2_s": {"300 K": 13, "600 K": 33, "900 K": 46}, "doping_at_that_power_factor_per_cm3": {"300 K": 6e+20, "600 K": 9e+20, "900 K": 1e+21}, "seebeck_coefficient_at_that_power_factor_microvolt_per_K": {"300 K": 107, "600 K": 151, "900 K": 186}, "gap_of_these_bands_eV": 1.16}, "ground_state": {"method": "r²SCAN", "program": "dft", "energy_above_hull_meV_per_atom": 0, "magnetic_order": "none"}, "notes_on_the_results": {"notes": ["The undoped crystal's own electrons and holes change the coefficient by 10 μV/K or more up to 10¹⁸ per cm³ at 900 K, and the second set's often at heavier doping and lower temperature too. Those values hang on the gap, and on giving electrons and holes the same relaxation time. r²SCAN usually makes a gap too narrow. HSE06 gives these bands a gap of 1.83 eV.", "The bands have a gap of 1.16 eV, against a gap of 1.17 eV without spin–orbit coupling.", "Within 0.3 eV of their top, the valence bands have maxima at Γ (one valley), at Γ (one valley, 0.20 eV lower) and at Γ (one valley, 0.23 eV lower).", "The undoped values hang on the gap, and the coefficient above all on the assumption that electrons and holes have the same relaxation time. At 600 and 900 K they hold only for a perfect crystal, since a real one's defects can outnumber so few carriers. At 600 K the coefficient can be tens of μV/K off, since the sums count no state over 18 kT from the Fermi level. At 300 K the gap is too wide for the sums to give them.", "The highest power factor is sought among the dopings of 10¹⁷ to 10²¹ per cm³ that give the coefficient the carriers' own sign, and leave the Fermi level within 0.5 eV of the gap. At 900 K it is still rising at one of those limits."], "on_the_method": {"known_error": "In our only tests with gaps over 1 eV in r²SCAN, on three oxides and TiCoSb, whose gaps reach 2.2 eV, it fell short of all 14 measured coefficients, typically by a third."}}, "run_times": {"this_property": ["r²SCAN+SOC single point with band energies, 4 runs (8 atoms, 4×4×4 k-mesh): from 10 s (bands at 15 k-points) to 30 s (bands at 94 k-points) on 16 vCPUs (AMD EPYC), summing to 82 s.", "BoltzTraP2, band interpolation and Boltzmann transport (8 atoms, 12 bands, 223 irreducible k-points): 11 s on 4 vCPUs (AMD EPYC).", "BoltzTraP2, band interpolation and search for valleys (8 atoms, 12 bands, 223 irreducible k-points): 8 s on 4 vCPUs (AMD EPYC).", "Together these used 23 vCPU-minutes."]}}